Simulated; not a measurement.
{"formula": "NaYCoWO6", "space_group": "P2_1", "property": "band gap", "method": {"name": "HSE06, without phonons or spin–orbit coupling, but for the values that name the coupling", "program": "dft", "known_error": "In our tests on 44 magnetic insulators of 3d metals, HSE06 missed the measured gap, mostly an edge of absorption, by 0.7 eV on average, and was usually too wide."}, "notes": ["Whether the gap is direct is judged in the zone of the magnetic cell, which is twice as large as the crystal's primitive cell and folds its bands.", "Excitations within a partly filled d shell can absorb light far below this gap.", "That is with the moments along c, and is only an estimate, since a magnet's band edges may be other states in the two methods.", "The remaining notes are on the crystal's structure and ground state.", "r²SCAN+U can choose the wrong magnetic order, or give one to a crystal that really has none."], "values": {"band_gap_eV": 3.7, "gap_type": "indirect", "least_direct_gap_eV": 3.76, "band_gap_with_spin_orbit_eV": 3.64, "sizes_of_the_largest_moments_within_atomic_spheres_μB": {"Co": 2.63}}, "structure": {"cell": {"a": 5.344, "b": 5.535, "c": 7.78, "beta": 90.23}, "sites": [["Na", "2a", 0.2461, 0, 0.0012], ["Y", "2a", 0.2656, 0.105, 0.5007], ["Co", "2a", 0.2496, 0.5453, 0.7508], ["W", "2a", 0.2393, 0.5398, 0.235], ["O", "2a", 0.0542, 0.2174, 0.7796], ["O", "2a", 0.0787, 0.2407, 0.214], ["O", "2a", 0.1418, 0.5025, 0.4945], ["O", "2a", 0.3312, 0.5733, 0.0118], ["O", "2a", 0.4364, 0.8172, 0.3166], ["O", "2a", 0.4668, 0.846, 0.6861]], "relaxed_in": "r²SCAN+U (U = 2.3 eV on Co and 3 eV on W)", "starting_structure": "a calculated one from the Open Quantum Materials Database"}, "ground_state": {"method": "r²SCAN+U", "program": "dft", "energy_above_hull_meV_per_atom": 1, "band_gap_eV": 2.91, "band_gap_with_spin_orbit_eV": 2.85, "magnetic_order": "antiferromagnetic"}, "notes_on_the_results": {"notes": ["The gap with spin–orbit coupling is HSE06's, less the 0.06 eV that the coupling takes from the gap in r²SCAN+U on this structure."]}, "run_times": {"this_property": ["HSE06 single point with band energies (40 atoms, 16 k-points, bands at 1 k-point, spin-polarised): 3.1 min on 32 vCPUs (AMD EPYC)."]}}